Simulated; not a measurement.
{"material": "amorphous SiO₂/largely crystalline HfO₂ with an oxide layer of 75% Zr and 25% Nd", "family": "dipole layers between amorphous silica and largely crystalline hafnia", "design": {"dopant": "Zr", "codopant": "Nd", "share": 25}, "added_cations_1e14_per_cm2": {"Nd": 1.81, "Zr": 5.44}, "method": "Learned potentials made this structure. NEP89 quenched the two films, and PET-MAD relaxed them, and then, with every mass set to 25 u, melted the middle of the stack at 5000 K, held it at 3200 K for 4.5 ps, cooled it to 1400 K in 9 ps and then to 100 K, and relaxed it. r²SCAN in our DFT code at 500 eV (PAW, Γ point, dipole correction) then relaxed it for up to 12 steps, towards 0.12 eV/Å. Atoms tagged 0 stayed where the potentials put them, and those tagged 2 moved as one body. The undoped stacks' and crystalline oxides' values were calculated beforehand in our DFT code, with the same PAW files. A threshold shift is the vacuum step of a blank, which is the same stack with a layer of HfO₂, less this stack's. The learned potential is poor for open 4f shells, so it melted La in place of Nd, and only the DFT relaxation tells the two apart. There Nd is trivalent, with its 4f electrons held in the core, so their levels are left out of the gap.", "check_against_measurements": "This method missed its check: for six elements, differences between mean shifts were 0.32 V off, where 0.25 was allowed and predicting no change gives 0.44. That supports a large change's direction, and not its size. The other quantities are unchecked. No measured shift was compared for Nd. No measured shift was compared for Zr.", "limits": "There is no silicon channel, gate metal or fixed charge, and the layer was put at the interface by hand. The potentials have no explicit long-range electrostatics. PET-MAD's energies favour large dipoles more than r²SCAN's do, so it probably exaggerates differences between layers. The slab's free faces can set its gap. The melt's height is fixed by an assumed volume for each oxide, which the added thickness mostly repeats.", "note": "This is one small glass. Its step scatters from glass to glass by 0.6 to 1.2 V, depending on the layer, so only the mean of many is a prediction. A state's shares are as our DFT code divides it among the atoms, and another division would give other shares.", "caution": "Some of these results are doubtful; see the notes after them.", "zero_of_the_shifts": "The blank only adds HfO₂ to HfO₂, which should shift nothing, yet its vacuum step lies 0.26 ± 0.05 V from that of the stack with no layer, for an unknown cause. So the zero of these shifts is unsure by about that much, and those from the blank were mostly more negative than the measured ones. This layer's mean shift is negative from the blank and positive from the stack with no layer, so the calculation doesn't show which way it moves a threshold.", "threshold_shift_of_all_cells_V": {"mean": -0.208, "standard_error": 0.073, "cells": 128, "mean_from_the_stack_with_no_layer": 0.056}, "r2SCAN": {"vacuum_step_hafnia_less_silica_eV": -0.754, "slab_gap_eV": 3.933, "highest_filled_state_shares": {"Si": 0.0, "O": 0.94, "Hf": 0.01, "Zr": 0.04, "Nd": 0.01}, "lowest_empty_state_shares": {"Si": 0.0, "O": 0.37, "Hf": 0.12, "Zr": 0.5, "Nd": 0.0}, "threshold_shift_V": -0.619, "largest_force_left_eV_per_angstrom": 0.112, "dopants": {"Nd": {"effective_coordination_number": 6.1, "oxygen_bond_angstrom": 2.473, "share_of_its_oxygens_on_Si": 0.36, "share_of_its_oxygens_on_Hf": 0.57}, "Zr": {"effective_coordination_number": 4.84, "oxygen_bond_angstrom": 2.06, "share_of_its_oxygens_on_Si": 0.29, "share_of_its_oxygens_on_Hf": 0.58}}, "Si_O_Si_bridges": 43, "oxygens_on_one_Si": 10, "O_O_bonds": 0}, "structure_from_the_learned_potentials": {"cell_angstrom": [10.5, 10.5, 29.0], "elements": "Si Si Si O Si O Si O O O O Si Si Si Si O O Si O Si Si O O Si O Si O O Si O O Si O Si O Si Si O Si Si Si O O O O O O O O Si O O O O Si O O O O O O O O O O O O O O O O O O Hf Hf O O O O O O O O O Hf O O O O O O O O Hf O O O Hf O Hf O O Hf O Hf Hf Hf O O O Hf O O Hf Hf O O Hf O O Hf Hf O O O Hf Hf O O Hf Hf O Hf O O O O Hf Hf O O Hf O O Zr O Nd O Zr O Zr O O Zr O O O O O O Zr Zr O Nd O O O", "tags": "10111100011101110101110110100110100001000111000001010100100100000101011121111211211122212221211122121122112222222211222211212111121121211212122111111111111111111111111", "positions_angstrom": [[3.318, 6.958, 13.141], [4.583, 10.281, 6.074], [4.542, 5.981, 10.43], [10.028, 0.15, 12.044], [9.25, 10.144, 10.7], [8.342, 3.832, 10.035], [7.96, 3.932, 8.46], [3.571, 0.845, 5.316], [2.392, 4.998, 7.578], [2.077, 6.127, 13.779], [5.708, 6.814, 9.636], [9.244, 6.22, 12.128], [2.43, 1.911, 5.833], [2.434, 1.574, 11.205], [4.931, 2.926, 10.447], [2.799, 0.863, 9.777], [4.439, 0.126, 7.677], [1.968, 5.284, 15.184], [9.932, 1.533, 7.333], [8.863, 4.002, 11.553], [10.392, 1.672, 12.632], [4.184, 6.319, 11.954], [4.771, 2.489, 8.855], [3.384, 9.739, 12.939], [5.18, 4.496, 10.458], [3.667, 1.329, 8.479], [3.18, 6.234, 9.622], [2.744, 3.464, 5.405], [8.448, 7.494, 6.631], [2.471, 0.392, 12.298], [3.178, 9.918, 14.528], [3.612, 7.319, 6.362], [9.582, 7.07, 13.469], [7.721, 10.218, 5.893], [0.664, 5.128, 5.713], [2.115, 6.365, 8.41], [6.062, 6.389, 8.1], [0.99, 2.229, 11.537], [2.249, 4.91, 5.954], [8.604, 1.15, 8.186], [9.87, 1.815, 5.729], [3.567, 2.712, 11.33], [10.237, 9.099, 9.962], [9.094, 7.016, 10.689], [9.361, 3.34, 5.392], [0.924, 1.578, 5.264], [7.606, 2.42, 8.002], [9.434, 7.773, 7.909], [8.337, 8.736, 5.591], [9.975, 7.581, 9.429], [4.711, 6.505, 7.24], [6.065, 2.011, 11.143], [7.852, 10.403, 7.505], [8.658, 9.426, 15.036], [9.651, 4.77, 6.135], [9.295, 4.494, 7.708], [0.74, 6.612, 9.211], [6.132, 10.405, 5.548], [3.072, 6.178, 5.305], [9.046, 2.589, 12.349], [4.128, 8.732, 5.775], [7.008, 7.414, 7.325], [8.808, 6.131, 5.801], [6.715, 4.896, 8.089], [2.352, 7.602, 7.371], [7.805, 9.709, 11.26], [8.712, 0.802, 5.15], [2.594, 8.34, 12.612], [2.51, 1.845, 7.46], [9.023, 0.9, 9.708], [7.941, 5.175, 12.29], [0.259, 1.317, 14.146], [8.662, 1.696, 23.777], [3.072, 6.957, 19.671], [8.608, 10.467, 19.647], [0.59, 5.493, 16.02], [4.49, 1.689, 20.223], [8.632, 3.447, 21.823], [2.102, 3.787, 17.758], [9.571, 6.786, 17.939], [0.977, 8.682, 23.85], [4.516, 8.641, 20.173], [6.905, 6.954, 18.231], [4.502, 5.27, 20.172], [4.786, 5.184, 22.307], [8.665, 8.688, 23.786], [8.629, 10.436, 21.831], [4.497, 6.975, 18.126], [5.906, 3.438, 22.01], [3.416, 1.689, 23.789], [8.635, 6.946, 21.821], [7.323, 1.655, 19.886], [0.662, 6.941, 22.022], [2.998, 3.373, 19.718], [2.991, 1.684, 16.422], [9.841, 5.226, 20.093], [3.418, 8.68, 23.777], [7.376, 6.938, 23.403], [1.988, 1.636, 19.411], [10.042, 5.192, 22.308], [7.341, 5.146, 20.0], [7.332, 8.76, 19.938], [7.37, 3.442, 23.403], [3.383, 6.918, 21.829], [8.438, 6.945, 19.688], [3.022, 10.484, 19.791], [10.042, 8.687, 22.32], [3.376, 10.441, 21.832], [3.377, 3.429, 21.823], [3.416, 5.175, 23.783], [10.042, 1.69, 22.315], [0.975, 1.69, 23.845], [0.972, 5.19, 23.841], [7.373, 10.44, 23.411], [5.824, 8.709, 18.602], [7.184, 7.044, 15.508], [0.654, 3.44, 22.025], [2.127, 10.436, 23.42], [6.226, 8.685, 23.835], [0.655, 10.437, 22.037], [8.641, 3.369, 19.717], [3.729, 3.572, 16.431], [6.221, 5.189, 23.832], [1.971, 8.797, 19.751], [8.662, 5.196, 23.774], [0.593, 5.213, 18.291], [3.665, 10.362, 16.396], [9.907, 10.378, 18.078], [9.767, 1.679, 20.227], [2.125, 6.932, 23.414], [0.503, 8.591, 18.097], [5.379, 9.007, 16.455], [4.785, 1.689, 22.313], [5.689, 1.88, 16.47], [6.223, 1.695, 23.836], [9.902, 3.504, 18.111], [1.712, 6.92, 18.162], [4.794, 8.684, 22.31], [5.819, 1.666, 18.588], [5.901, 10.439, 22.026], [2.297, 3.709, 14.971], [2.126, 3.436, 23.412], [5.908, 6.934, 22.012], [5.658, 4.759, 16.421], [5.859, 5.195, 18.676], [2.014, 9.87, 17.317], [0.579, 1.776, 17.033], [7.151, 3.45, 18.163], [7.374, 0.077, 15.831], [1.972, 5.134, 19.904], [6.468, 0.372, 12.187], [8.56, 4.758, 15.594], [10.224, 4.93, 11.73], [9.132, 6.712, 15.62], [4.489, 10.496, 18.358], [8.508, 1.71, 16.157], [4.845, 9.784, 12.301], [0.16, 8.187, 16.079], [3.334, 5.653, 16.045], [6.66, 0.747, 14.061], [7.374, 3.368, 16.161], [5.261, 6.893, 15.953], [4.418, 7.34, 14.248], [0.272, 9.352, 14.151], [4.554, 3.41, 18.392], [9.827, 8.587, 20.015], [7.063, 10.422, 18.021]]}, "structure_after_r2SCAN": {"cell_angstrom": [10.5, 10.5, 29.0], "elements": "Si Si Si O Si O Si O O O O Si Si Si Si O O Si O Si Si O O Si O Si O O Si O O Si O Si O Si Si O Si Si Si O O O O O O O O Si O O O O Si O O O O O O O O O O O O O O O O O O Hf Hf O O O O O O O O O Hf O O O O O O O O Hf O O O Hf O Hf O O Hf O Hf Hf Hf O O O Hf O O Hf Hf O O Hf O O Hf Hf O O O Hf Hf O O Hf Hf O Hf O O O O Hf Hf O O Hf O O Zr O Nd O Zr O Zr O O Zr O O O O O O Zr Zr O Nd O O O", "tags": "10111100011101110101110110100110100001000111000001010100100100000101011121111211211122212221211122121122112222222211222211212111121121211212122111111111111111111111111", "positions_angstrom": [[3.448, 7.043, 13.031], [4.583, 10.281, 6.074], [4.577, 5.985, 10.384], [10.043, 0.201, 12.009], [9.322, 10.149, 10.655], [8.353, 3.849, 10.035], [7.96, 3.932, 8.46], [3.571, 0.845, 5.316], [2.392, 4.998, 7.578], [2.221, 6.186, 13.613], [5.73, 6.844, 9.616], [9.378, 6.264, 12.064], [2.43, 1.911, 5.833], [2.47, 1.595, 11.184], [4.984, 2.929, 10.428], [2.805, 0.866, 9.766], [4.439, 0.126, 7.677], [2.213, 5.318, 14.992], [9.932, 1.533, 7.333], [8.949, 4.048, 11.523], [10.466, 1.713, 12.6], [4.325, 6.341, 11.906], [4.771, 2.489, 8.855], [3.46, 9.772, 12.807], [5.197, 4.501, 10.407], [3.667, 1.329, 8.479], [3.195, 6.235, 9.614], [2.744, 3.464, 5.405], [8.448, 7.494, 6.631], [2.45, 0.385, 12.243], [3.261, 9.926, 14.396], [3.612, 7.319, 6.362], [9.854, 7.167, 13.314], [7.721, 10.218, 5.893], [0.664, 5.128, 5.713], [2.115, 6.365, 8.41], [6.062, 6.389, 8.1], [1.034, 2.271, 11.479], [2.249, 4.91, 5.954], [8.604, 1.15, 8.186], [9.87, 1.815, 5.729], [3.658, 2.666, 11.352], [10.336, 9.12, 9.928], [9.112, 7.046, 10.639], [9.361, 3.34, 5.392], [0.924, 1.578, 5.264], [7.606, 2.42, 8.002], [9.434, 7.773, 7.909], [8.337, 8.736, 5.591], [10.008, 7.606, 9.407], [4.711, 6.505, 7.24], [6.186, 2.073, 11.069], [7.852, 10.403, 7.505], [8.954, 9.345, 14.956], [9.651, 4.77, 6.135], [9.295, 4.494, 7.708], [0.75, 6.612, 9.203], [6.132, 10.405, 5.548], [3.072, 6.178, 5.305], [9.137, 2.66, 12.366], [4.128, 8.732, 5.775], [7.008, 7.414, 7.325], [8.808, 6.131, 5.801], [6.715, 4.896, 8.089], [2.352, 7.602, 7.371], [7.877, 9.639, 11.124], [8.712, 0.802, 5.15], [2.682, 8.378, 12.443], [2.51, 1.845, 7.46], [9.059, 0.925, 9.699], [8.079, 5.23, 12.304], [0.433, 1.318, 14.077], [9.035, 1.798, 23.47], [3.442, 7.042, 19.389], [8.994, 10.585, 19.348], [0.879, 5.587, 15.86], [4.849, 1.798, 19.914], [9.005, 3.549, 21.515], [2.441, 3.844, 17.489], [9.922, 6.929, 17.669], [1.35, 8.784, 23.543], [4.887, 8.733, 19.858], [7.282, 7.056, 17.916], [4.883, 5.381, 19.863], [5.159, 5.287, 21.999], [9.038, 8.791, 23.479], [9.002, 10.538, 21.523], [4.862, 7.078, 17.801], [6.279, 3.54, 21.703], [3.789, 1.791, 23.481], [9.008, 7.049, 21.514], [7.688, 1.77, 19.589], [1.035, 7.043, 21.714], [3.352, 3.446, 19.427], [3.315, 1.752, 16.105], [10.201, 5.338, 19.791], [3.79, 8.782, 23.47], [7.749, 7.04, 23.096], [2.347, 1.717, 19.121], [10.415, 5.295, 22.001], [7.696, 5.254, 19.691], [7.695, 8.861, 19.648], [7.743, 3.544, 23.096], [3.756, 7.02, 21.521], [8.785, 7.051, 19.4], [3.374, 10.546, 19.463], [10.415, 8.79, 22.012], [3.749, 10.544, 21.525], [3.75, 3.531, 21.516], [3.788, 5.278, 23.476], [10.415, 1.792, 22.008], [1.348, 1.793, 23.538], [1.345, 5.293, 23.533], [7.746, 10.542, 23.104], [6.203, 8.813, 18.313], [7.434, 7.089, 15.156], [1.027, 3.542, 21.717], [2.5, 10.538, 23.113], [6.599, 8.788, 23.527], [1.028, 10.54, 21.73], [8.997, 3.474, 19.412], [4.066, 3.626, 16.138], [6.594, 5.291, 23.525], [2.332, 8.853, 19.565], [9.035, 5.299, 23.466], [0.954, 5.302, 18.024], [4.035, 10.462, 16.155], [10.31, 10.512, 17.791], [10.13, 1.787, 19.921], [2.498, 7.034, 23.106], [0.897, 8.708, 17.867], [5.775, 9.134, 16.156], [5.158, 1.792, 22.005], [6.01, 1.968, 16.192], [6.596, 1.797, 23.528], [10.256, 3.592, 17.821], [2.075, 7.018, 17.908], [5.166, 8.786, 22.003], [6.178, 1.784, 18.305], [6.274, 10.541, 21.719], [2.507, 3.746, 14.756], [2.499, 3.538, 23.104], [6.281, 7.037, 21.705], [5.987, 4.846, 16.118], [6.218, 5.296, 18.362], [2.483, 9.986, 17.248], [0.95, 1.891, 16.777], [7.496, 3.558, 17.866], [7.702, 0.128, 15.62], [2.347, 5.217, 19.623], [6.573, 0.365, 12.012], [8.886, 4.926, 15.389], [10.321, 4.964, 11.609], [9.402, 6.896, 15.477], [4.898, 10.6, 18.079], [8.801, 1.807, 15.863], [4.886, 9.89, 12.12], [0.607, 8.316, 15.855], [3.642, 5.67, 15.757], [6.9, 0.696, 13.85], [7.718, 3.491, 15.862], [5.562, 6.981, 15.674], [4.55, 7.544, 14.081], [0.542, 9.39, 13.936], [4.896, 3.515, 18.086], [10.189, 8.705, 19.719], [7.447, 10.527, 17.76]]}, "notes_on_the_results": {"known_limit": "Where our DFT code holds a lanthanide's 4f shell in the core, it uses pslibrary's PAW files with an added f projector. That projector was set by agreement with VASP, so a repeat in VASP isn't wholly independent. "}, "run_times": ["melt and quench of 2 cells with the learned potential PET-MAD, 64 runs (167 atoms): 2,151 to 5,577 s each on 4 vCPUs (AMD EPYC, Intel Xeon).", "r²SCAN relaxation in our DFT code, 128 runs (167 atoms): 138 to 775 s each on 16 vCPUs (AMD EPYC, Intel Xeon).", "HSE06 single point in our DFT code, 4 runs (167 atoms): 468 to 963 s each on 16 vCPUs (AMD EPYC, Intel Xeon)."]}